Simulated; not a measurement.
{"formula": "Sc2(SeO3)2(SeO4)", "space_group": "P2_1/c", "property": "point defect", "of": {"defect": "O vacancy", "site": ["O", "4e", 0.2734, 0.725, 0.8833]}, "method": {"name": "r²SCAN supercell at one k-point, searched from several starting structures in PBEsol, corrected for its size, and set against HSE06's band edges", "program": "VASP 6.6.1, with our DFT code for the band edges and the permittivity, and pydefect 0.10.1 for the correction", "known_error": "Seven anion vacancies' levels were 0.6 eV from measured ones on average; formation energies were 0.5 eV off for Schottky and Frenkel pairs, nearly all in halides, and a like calculation of neutral oxygen vacancies was 0.8 eV off."}, "notes": ["The remaining notes are on the crystal's structure and ground state.", "The gap in r²SCAN is typically 20 to 30% too narrow, by our tests."], "caution": "Some of these results are doubtful; see the notes after them.", "values": {"host_band_gap_eV": 5.67, "stable_charges": null, "transition_levels": [{"charges": "+2/0", "above_valence_band_eV": null, "below_conduction_band_eV": null}], "formation_energy_with_fermi_level_at_valence_band_top_eV": {"+2": null, "+1": -0.11, "0": 0.62}, "formation_energy_with_fermi_level_in_mid_gap_eV": 0.62, "growth_for_these_energies": {"chemical_potentials_from_elements_at_0_K_eV": {"O": -0.54}, "in_equilibrium_with": ["solid Sc₂(SeO₃)₃ from the Materials Project"]}}, "structure": {"cell": {"a": 6.555, "b": 10.881, "c": 12.775, "beta": 104.01}, "sites": [["Sc", "4e", 0.1991, 0.1602, 0.409], ["Sc", "4e", 0.2688, 0.7093, 0.5368], ["Se", "4e", 0.1397, 0.6478, 0.7794], ["Se", "4e", 0.2869, 0.1039, 0.0454], ["Se", "4e", 0.3207, 0.5304, 0.1491], ["O", "4e", 0.0701, 0.1954, 0.0011], ["O", "4e", 0.0808, 0.2208, 0.7714], ["O", "4e", 0.0896, 0.5089, 0.815], ["O", "4e", 0.1236, 0.6305, 0.0864], ["O", "4e", 0.2294, 0.5282, 0.4784], ["O", "4e", 0.2734, 0.725, 0.8833], ["O", "4e", 0.2901, 0.6357, 0.6934], ["O", "4e", 0.3121, 0.0743, 0.5531], ["O", "4e", 0.4124, 0.1808, 0.9611], ["O", "4e", 0.4913, 0.1319, 0.3688]], "relaxed_in": "r²SCAN", "starting_structure": "a measured one from the Crystallography Open Database"}, "ground_state": {"method": "r²SCAN", "program": "our DFT code", "energy_above_hull_meV_per_atom": 0, "magnetic_order": "none"}, "notes_on_the_results": {"notes": ["From another starting structure this defect rearranged the whole cell, so a lower form exists, its energies are upper limits, and its levels may be wrong.", "Charges from +2 to −2 were calculated, in a supercell of 120 atoms whose images lie 12.7 Å apart. There, at one mean-value k-point, away from Γ, VASP relaxed about 18 defect structures with PBEsol, and then, with r²SCAN, the best at each charge that the defect held. A relaxation stops, often at its first step in the second functional, once it is predicted to gain under 4 meV more in the first or 8 meV in the second, and that gain is counted. One that runs out of steps may have up to 50 meV left. The size correction (after Kumagai and Oba) uses a static permittivity of 6.9 to 11.3 by axis. Of three sites it is on the one that is lowest at a charge of 0, by 1.86 and 1.89 eV in PBEsol. Its other charges were started only there, and on another site its levels may differ. Of the ten sites that O has, only three were calculated.", "Aligned by the mean electrostatic potential, HSE06's valence-band top lies 0.61 eV below r²SCAN's, and its conduction-band bottom 0.59 eV above r²SCAN's, whose gap is 4.47 eV with the supercell's settings. Unless it is said below, a deep level stays put while those edges move, so its depth changes by that edge's shift.", "A charge between +2 and 0 may be stable too.", "At a charge of 0, its nearest Se (at first 1.64 Å away) moves about 0.3 Å inwards. At a charge of +2, one O atom nearby moves 1.1 Å towards the site, and then has 2 Se at 1.85 Å, while one other O atom moves 0.6 Å. At a charge of −2, one O atom nearby moves 1.2 Å, and then has 1 Sc at 1.90 Å and 1 Se at 1.94 Å.", "By these energies the crystal can't form from O₂ at 1000 K and 1 bar (−1.10 eV for O), so the growth that needs the least of that gas is taken, whether or not it is the best.", "Where this defect's charge is +2 or −2, an atom has left its site, or a carrier lies some way off, so the defect has no clear centre. The size correction's point charge is then put at whichever of several places, among the defect's parts, makes the correction largest. One point charge describes so extended a defect only roughly, so those energies and their levels are less sure.", "At a charge of −2, but for the move of the conduction-band bottom to HSE06's, electrons are bound hardly more deeply than in the perfect crystal, if at all, and may lie on the host. So that charge isn't counted. A separate search, for the crystal's doping limits, found this defect lower at a charge of +2, though perhaps on another site. So a stable charge or a level may be missing or wrong here. Whether a charge more negative than 0 is stable isn't known, since that turns on an energy that this method can't give.", "These numbers aren't settled, and are only for information. With the Fermi level at the valence-band top, the formation energy came out at 4.60 eV at a charge of −1 and 7.50 eV at −2. Counted from the valence-band top, the runs put the level (0/−2) at 3.44 eV.", "With the Fermi level near enough to the valence-band top its energy is below zero, so it would form until it had pushed the Fermi level back.", "By this method, the last hole at a charge of +2 is bound hardly more deeply, if at all, than one that traps itself in the perfect crystal, which gains 0.85 eV with its self-interaction avoided. So it may belong or pass to the host, and that charge may not be stable. Only the nearest neighbours are listed, so longer bonds may be left out. HSE06 often makes so wide a gap too narrow, by a few tenths of an eV or, in the widest, by over 2 eV, so levels may lie further from one edge or both than is given, and one just inside the true gap may be missed. The edges' error also passes into the formation energies of charged states, and of those with a shallow or localised carrier.", "At +2 the search also started with the cation that has lost its O bonded to another anion nearby. The sites were compared without such starts, which only the reported one had. Where that left a charge with several likely forms, r²SCAN relaxed each, and chose among them. A lower form that none of the starts leads to isn't ruled out.", "The remark that a lower form exists rests on a run at a charge of −4, beyond the charges that were calculated here. So a further charge may be stable, but that doesn't show a lower form at any of these.", "At some charges this defect may have a lower structure than the one that is described here, on this site or another. So the values that this is likeliest to change aren't given, and the others are for the structures that were found."]}, "run_times": {"this_property": ["Our DFT code, r²SCAN single point (60 atoms, 16 k-points): 17 s on 16 vCPUs (AMD EPYC).", "Our DFT code, HSE06 single point with band energies (60 atoms, 6 k-points, bands at 4 k-points): 6.6 min on 32 vCPUs (AMD EPYC).", "Our DFT code, r²SCAN single point with band energies (60 atoms, 30 k-points, bands at 4 k-points): 25 s on 16 vCPUs (AMD EPYC).", "Our DFT code, r²SCAN DFPT Γ-point phonons, permittivity and Born charges with their ground state (60 atoms, 16 k-points, further k-points of its own for the field's response): 7.9 min on 16 vCPUs (AMD EPYC).", "pydefect, finite-size charge corrections, 21 runs: 2 to 4 s each on 4 vCPUs, summing to 59 s.", "Its runs, timed or not, include those on the perfect crystal, and any on an element, but not those behind its hull of competing phases."]}}